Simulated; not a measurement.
{"formula": "NiB", "space_group": "P2_12_12_1", "property": "electric field gradients and quadrupole couplings", "method": {"name": "r²SCAN", "program": "our DFT code", "known_error": "In our tests on 74 crystals, 83 quadrupole couplings of various elements lay typically 10% from the measured ones, and within 25% four times in five, though small ones can be far off."}, "notes": ["The gradients are for atoms at rest. Vzz is the tensor's principal value of largest size. A coupling is the size of eQVzz/h, for the isotope's tabulated quadrupole moment Q (Stone, IAEA, INDC(NDS)-0833, 2021). A site's number counts its element's sites in the structure's order."], "caution": "Some of these results are doubtful; see the notes after them.", "structure": {"cell": {"a": 4.024, "b": 4.132, "c": 7.556}, "sites": [["Ni", "4a", 0.1173, 0.0713, 0.484], ["Ni", "4a", 0.1459, 0.6172, 0.6928], ["B", "4a", 0.1106, 0.5846, 0.4178], ["B", "4a", 0.148, 0.8512, 0.2265]], "relaxed_in": "r²SCAN", "starting_structure": "a calculated one from the Alexandria database"}, "values": {"sites": {"Ni1": {"Vzz_1e21_V_per_m2": -1.33, "asymmetry": 0.5, "isotope": "61Ni", "quadrupole_coupling_size_MHz": 5.21, "highest_NQR_line_MHz": 2.71}, "Ni2": {"Vzz_1e21_V_per_m2": 2.0, "asymmetry": 0.17, "isotope": "61Ni", "quadrupole_coupling_size_MHz": 7.85, "highest_NQR_line_MHz": 3.94}, "B1": {"Vzz_1e21_V_per_m2": 0.82, "asymmetry": 0.43, "Vzz_axis": "at 63° to its shortest bond (to B)", "isotope": "11B", "quadrupole_coupling_size_MHz": 0.8, "highest_NQR_line_MHz": 0.412}, "B2": {"Vzz_1e21_V_per_m2": 0.91, "asymmetry": 0.55, "Vzz_axis": "at 80° to its shortest bond (to B)", "isotope": "11B", "quadrupole_coupling_size_MHz": 0.893, "highest_NQR_line_MHz": 0.469}}}, "ground_state": {"method": "r²SCAN", "program": "our DFT code", "energy_above_hull_meV_per_atom": 108, "magnetic_order": "none"}, "notes_on_the_results": {"notes": ["By Löwdin's projections, B1's p orbital along the axis of Vzz holds 0.87 electrons, and the two across it 0.94 each on average; B2's p orbital along the axis of Vzz holds 0.85 electrons, and the two across it 0.95 each on average. These counts move charge from anions to cations, so they compare only between sites with like neighbours, and to about 0.03 electron. In our tests an imbalance of under 0.2 electron followed the gradient poorly.", "The gradient at Ni1 and Ni2 is less sure than the known error says. In our repeats of gradients over 0.3 × 10²¹ V/m² that passed our other checks, our DFT code's and VASP's sizes differed by over a quarter at 17 of 48 sites of Ni and 12 of 44 of Ir, against 4% of all others.", "At Ni1 and Ni2, a coarser mesh of k-points may change the gradient by up to a quarter, or by 0.04 × 10²¹ V/m² where it is small.", "The remaining notes are on the crystal's structure and ground state.", "Another structure of this formula, a measured one (COD 9008947) in space group Cmcm, lies 106 meV per atom below the crystal."]}, "run_times": {"this_property": ["Our DFT code, r²SCAN single point with electric field gradients, 2 runs (16 atoms): 30 s (720 k-points) and 57 s (1,452 k-points) on 16 vCPUs (Intel Xeon).", "Our DFT code, r²SCAN single point (16 atoms, 720 k-points): 50 s on 16 vCPUs (Intel Xeon).", "Together these used 37 vCPU-minutes."]}}